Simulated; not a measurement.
{"formula": "ZnAl2O4", "space_group": "Fd-3m", "property": "the optical frequencies, with the atoms that move in each", "method": {"name": "lattice dynamics at Γ, starting from the crystal as relaxed in PBE+D3", "program": "our DFT code", "run_in": "PBE+D3", "as_run": ["Our DFT code calculated the vibrations at Γ by perturbation theory in PBE+D3, for the relaxed crystal."], "in_general": "The harmonic frequencies at the zone centre of the primitive cell are calculated in the ground state's own method and magnetic order, for a metal or an insulator. They leave out the longitudinal shift, anharmonicity and the rest of the zone, so they can't show that a crystal is stable. Against 15 or more crystals' measurements, r²SCAN's and HSE06's highest frequency was typically 2 or 3% off, more if soft. Our DFT code gives the force constants, or VASP the forces on displaced atoms, from which our own scripts take them. The scripts impose the crystal's symmetry and the acoustic sum rule, and find the modes."}, "notes": ["Our DFT code calculated the vibrations at Γ by perturbation theory in PBE+D3, for the relaxed crystal."], "values": {"lowest_optical_vibration_at_Γ_in_cm⁻¹": 188, "highest_vibration_at_Γ_without_the_longitudinal_shift_in_cm⁻¹": 755}, "structure": {"origin_choice": 2, "cell": {"a": 8.118}, "sites": [["Zn", "8a", 0.125, 0.125, 0.125], ["Al", "16d", 0.5, 0.5, 0.5], ["O", "32e", 0.2641, 0.2641, 0.2641]], "relaxed_in": "PBE+D3", "starting_structure": "a measured one from the Crystallography Open Database"}, "notes_on_the_results": {"notes": ["Optical vibrations at Γ in cm⁻¹, each with the element that has the largest share of its kinetic energy: 188 (×3, 94% Zn), 212 (×3, 55% Zn), 246 (×3, 79% Al), 350 (×3, 100% O), 382 (×2, 99% Al), 408 (×2, 100% O), 458 (×3, 79% O), 470 (×3, 61% Al), 492 (×3, 95% O), 532 (×3, 51% O), 585 (×2, 99% O), 638 (×3, 99% O), 641 (×3, 56% O), 652 (99% Al), 746 (99% O), 755 (100% O). In a polar crystal these are the transverse frequencies.", "Each element's frequency in cm⁻¹, if one of its atoms moved in every primitive cell, all in step, with the other atoms held, as a root mean square over sites and directions: Zn 221, Al 442 and O 514. The root mean square of all the frequencies at Γ, with the three acoustic ones as zero, is 462 cm⁻¹."]}, "run_times": {"this_calculation": ["Our DFT code, PBE+D3 DFPT Γ-point phonons with their ground state (14 atoms, 4×4×4 k-mesh): 21 s on 4 vCPUs (Intel Xeon)."]}}